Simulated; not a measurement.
{"series": "dissociative adsorption, as the face changes (reaction: SiF₄(g) → SiF₃* + F*; crystal: Si; cover of the other sites: H)", "what_changes": "the face", "about": "These values are gathered from the members' own records, and the series may have further members that aren't given here. A pair of members is compared in the methods that have both. The methods disagree on it if two put it in opposite orders, each by more than any stated margin, and it's otherwise too close to tell if one is within that margin. Signs are counted likewise. A percentage is null where the mean size is within the margin. Agreement between methods doesn't show that they're right.", "quantities": [{"quantity": "the barrier from the lowest earlier minimum on the surface to the saddle, in eV", "methods_and_checks": ["Plane-wave PAW DFT on slabs in VASP 6.6.1, with no zero-point terms. A learned potential proposed the structures, r²SCAN+rVV10 converged them, and any other method is a single point on those. This sort of step missed our check against measurements. Against 3 measured activation energies of hydrides' and HCl's sticking on Si(001) and Ge(001), with zero-point terms added and the lowest of our mechanisms for each, r²SCAN+rVV10 was off by 0.33 eV on average (98% of their mean size), and too low in each. On the same structures the error was 0.26 eV (77%) in HSE06-D3(BJ), 0.21 eV (62%) in rev-vdW-DF2, 0.19 eV (57%) in RPBE. An apparent activation energy of sticking is only a rough measure of the saddle's energy from the gas. These checks, and any counts of repeated searches, are from calculations in our DFT code, another code. On our DFT code's structures for 81 cases, VASP's barriers and energies differed from that code's by a mean 0.016 eV in r²SCAN+rVV10 (1.4% of their mean size), by 0.009 eV or less in HSE06-D3(BJ) and RPBE (under 1%), and by 0.031 eV in rev-vdW-DF2 (3%). In the 38 quickest of 64 cases that were repeated whole, r²SCAN+rVV10's values differed by a median 0.013 eV (1%). But three of those searches ended with another path or site, and had values up to fourfold, or 1.5 eV, apart. RPBE has no dispersion term, so can put a state that dispersion binds, as it does a large adsorbed molecule, far too high. The methods' agreement is therefore also counted without it. A value “on a cluster” is a hybrid's on the slab, corrected to the named method on a cluster that is cut from it, and so isn't independent of that hybrid's."], "members": [{"member": "(001)-2×1, at the two atoms of one dimer (bare Si and bare Si)", "r²SCAN+rVV10": 0.31, "HSE06-D3(BJ)": 0.33, "rev-vdW-DF2": 0.27, "RPBE": 0.35, "ωB97M-V on a cluster": 0.26}, {"member": "(110), at two bonded surface atoms (bare Si and bare Si)", "r²SCAN+rVV10": 0.46, "HSE06-D3(BJ)": 0.54, "rev-vdW-DF2": 0.45, "RPBE": 0.63, "ωB97M-V on a cluster": 0.47}], "agreement": {"margin": 0.03, "all methods but RPBE and ωB97M-V on a cluster": {"on_each_member's_sign": {"agree": 2, "disagree": 0}, "on_each_pair's_order": {"agree": 1, "disagree": 0}}, "all methods": {"on_each_member's_sign": {"agree": 2, "disagree": 0}, "on_each_pair's_order": {"agree": 1, "disagree": 0}}, "HSE06-D3(BJ) against r²SCAN+rVV10": {"on_each_member's_sign": {"agree": 2, "disagree": 0}, "on_each_pair's_order": {"agree": 1, "disagree": 0}, "mean_difference": 0.05, "mean_absolute_difference_as_percent_of_the_mean_size": 13.0, "mean_absolute_difference_in_changes_between_members_as_percent_of_their_mean_size": 40.0}, "rev-vdW-DF2 against r²SCAN+rVV10": {"on_each_member's_sign": {"agree": 2, "disagree": 0}, "on_each_pair's_order": {"agree": 1, "disagree": 0}, "mean_difference": -0.025, "mean_absolute_difference_as_percent_of_the_mean_size": 6.5, "mean_absolute_difference_in_changes_between_members_as_percent_of_their_mean_size": 20.0}, "RPBE against r²SCAN+rVV10": {"on_each_member's_sign": {"agree": 2, "disagree": 0}, "on_each_pair's_order": {"agree": 1, "disagree": 0}, "mean_difference": 0.105, "mean_absolute_difference_as_percent_of_the_mean_size": 27.3, "mean_absolute_difference_in_changes_between_members_as_percent_of_their_mean_size": 86.7}, "ωB97M-V on a cluster against r²SCAN+rVV10": {"on_each_member's_sign": {"agree": 2, "disagree": 0}, "on_each_pair's_order": {"agree": 1, "disagree": 0}, "mean_difference": -0.02, "mean_absolute_difference_as_percent_of_the_mean_size": 7.8, "mean_absolute_difference_in_changes_between_members_as_percent_of_their_mean_size": 40.0}}}, {"quantity": "the largest rise on the whole way from the reactants to the products, any desorption included, in eV", "methods_and_checks": ["Plane-wave PAW DFT on slabs in VASP 6.6.1, with no zero-point terms. A learned potential proposed the structures, r²SCAN+rVV10 converged them, and any other method is a single point on those. This sort of step missed our check against measurements. Against 3 measured activation energies of hydrides' and HCl's sticking on Si(001) and Ge(001), with zero-point terms added and the lowest of our mechanisms for each, r²SCAN+rVV10 was off by 0.33 eV on average (98% of their mean size), and too low in each. On the same structures the error was 0.26 eV (77%) in HSE06-D3(BJ), 0.21 eV (62%) in rev-vdW-DF2, 0.19 eV (57%) in RPBE. An apparent activation energy of sticking is only a rough measure of the saddle's energy from the gas. These checks, and any counts of repeated searches, are from calculations in our DFT code, another code. On our DFT code's structures for 81 cases, VASP's barriers and energies differed from that code's by a mean 0.016 eV in r²SCAN+rVV10 (1.4% of their mean size), by 0.009 eV or less in HSE06-D3(BJ) and RPBE (under 1%), and by 0.031 eV in rev-vdW-DF2 (3%). In the 38 quickest of 64 cases that were repeated whole, r²SCAN+rVV10's values differed by a median 0.013 eV (1%). But three of those searches ended with another path or site, and had values up to fourfold, or 1.5 eV, apart. RPBE has no dispersion term, so can put a state that dispersion binds, as it does a large adsorbed molecule, far too high. The methods' agreement is therefore also counted without it. A value “on a cluster” is a hybrid's on the slab, corrected to the named method on a cluster that is cut from it, and so isn't independent of that hybrid's."], "members": [{"member": "(001)-2×1, at the two atoms of one dimer (bare Si and bare Si)", "r²SCAN+rVV10": 0.31, "HSE06-D3(BJ)": 0.33, "rev-vdW-DF2": 0.27, "RPBE": 0.52, "ωB97M-V on a cluster": 0.26}, {"member": "(110), at two bonded surface atoms (bare Si and bare Si)", "r²SCAN+rVV10": 0.46, "HSE06-D3(BJ)": 0.54, "rev-vdW-DF2": 0.45, "RPBE": 0.78, "ωB97M-V on a cluster": 0.47}], "agreement": {"margin": 0.03, "all methods but RPBE and ωB97M-V on a cluster": {"on_each_member's_sign": {"agree": 2, "disagree": 0}, "on_each_pair's_order": {"agree": 1, "disagree": 0}}, "all methods": {"on_each_member's_sign": {"agree": 2, "disagree": 0}, "on_each_pair's_order": {"agree": 1, "disagree": 0}}, "HSE06-D3(BJ) against r²SCAN+rVV10": {"on_each_member's_sign": {"agree": 2, "disagree": 0}, "on_each_pair's_order": {"agree": 1, "disagree": 0}, "mean_difference": 0.05, "mean_absolute_difference_as_percent_of_the_mean_size": 13.0, "mean_absolute_difference_in_changes_between_members_as_percent_of_their_mean_size": 40.0}, "rev-vdW-DF2 against r²SCAN+rVV10": {"on_each_member's_sign": {"agree": 2, "disagree": 0}, "on_each_pair's_order": {"agree": 1, "disagree": 0}, "mean_difference": -0.025, "mean_absolute_difference_as_percent_of_the_mean_size": 6.5, "mean_absolute_difference_in_changes_between_members_as_percent_of_their_mean_size": 20.0}, "RPBE against r²SCAN+rVV10": {"on_each_member's_sign": {"agree": 2, "disagree": 0}, "on_each_pair's_order": {"agree": 1, "disagree": 0}, "mean_difference": 0.265, "mean_absolute_difference_as_percent_of_the_mean_size": 68.8, "mean_absolute_difference_in_changes_between_members_as_percent_of_their_mean_size": 73.3}, "ωB97M-V on a cluster against r²SCAN+rVV10": {"on_each_member's_sign": {"agree": 2, "disagree": 0}, "on_each_pair's_order": {"agree": 1, "disagree": 0}, "mean_difference": -0.02, "mean_absolute_difference_as_percent_of_the_mean_size": 7.8, "mean_absolute_difference_in_changes_between_members_as_percent_of_their_mean_size": 40.0}}}, {"quantity": "the saddle's energy from the gas, in eV", "methods_and_checks": ["Plane-wave PAW DFT on slabs in VASP 6.6.1, with no zero-point terms. A learned potential proposed the structures, r²SCAN+rVV10 converged them, and any other method is a single point on those. This sort of step missed our check against measurements. Against 3 measured activation energies of hydrides' and HCl's sticking on Si(001) and Ge(001), with zero-point terms added and the lowest of our mechanisms for each, r²SCAN+rVV10 was off by 0.33 eV on average (98% of their mean size), and too low in each. On the same structures the error was 0.26 eV (77%) in HSE06-D3(BJ), 0.21 eV (62%) in rev-vdW-DF2, 0.19 eV (57%) in RPBE. An apparent activation energy of sticking is only a rough measure of the saddle's energy from the gas. These checks, and any counts of repeated searches, are from calculations in our DFT code, another code. On our DFT code's structures for 81 cases, VASP's barriers and energies differed from that code's by a mean 0.016 eV in r²SCAN+rVV10 (1.4% of their mean size), by 0.009 eV or less in HSE06-D3(BJ) and RPBE (under 1%), and by 0.031 eV in rev-vdW-DF2 (3%). In the 38 quickest of 64 cases that were repeated whole, r²SCAN+rVV10's values differed by a median 0.013 eV (1%). But three of those searches ended with another path or site, and had values up to fourfold, or 1.5 eV, apart. RPBE has no dispersion term, so can put a state that dispersion binds, as it does a large adsorbed molecule, far too high. The methods' agreement is therefore also counted without it. A value “on a cluster” is a hybrid's on the slab, corrected to the named method on a cluster that is cut from it, and so isn't independent of that hybrid's."], "members": [{"member": "(001)-2×1, at the two atoms of one dimer (bare Si and bare Si)", "r²SCAN+rVV10": 0.03, "HSE06-D3(BJ)": 0.03, "rev-vdW-DF2": 0.03, "RPBE": 0.52, "ωB97M-V on a cluster": -0.03}, {"member": "(110), at two bonded surface atoms (bare Si and bare Si)", "r²SCAN+rVV10": 0.2, "HSE06-D3(BJ)": 0.26, "rev-vdW-DF2": 0.22, "RPBE": 0.78, "ωB97M-V on a cluster": 0.19}], "agreement": {"margin": 0.03, "all methods but RPBE and ωB97M-V on a cluster": {"on_each_member's_sign": {"agree": 1, "disagree": 0, "too_close_to_tell": 1}, "on_each_pair's_order": {"agree": 1, "disagree": 0}}, "all methods": {"on_each_member's_sign": {"agree": 1, "disagree": 0, "too_close_to_tell": 1}, "on_each_pair's_order": {"agree": 1, "disagree": 0}}, "HSE06-D3(BJ) against r²SCAN+rVV10": {"on_each_member's_sign": {"agree": 1, "disagree": 0, "too_close_to_tell": 1}, "on_each_pair's_order": {"agree": 1, "disagree": 0}, "mean_difference": 0.03, "mean_absolute_difference_as_percent_of_the_mean_size": 26.1, "mean_absolute_difference_in_changes_between_members_as_percent_of_their_mean_size": 35.3}, "rev-vdW-DF2 against r²SCAN+rVV10": {"on_each_member's_sign": {"agree": 1, "disagree": 0, "too_close_to_tell": 1}, "on_each_pair's_order": {"agree": 1, "disagree": 0}, "mean_difference": 0.01, "mean_absolute_difference_as_percent_of_the_mean_size": 8.7, "mean_absolute_difference_in_changes_between_members_as_percent_of_their_mean_size": 11.8}, "RPBE against r²SCAN+rVV10": {"on_each_member's_sign": {"agree": 1, "disagree": 0, "too_close_to_tell": 1}, "on_each_pair's_order": {"agree": 1, "disagree": 0}, "mean_difference": 0.535, "mean_absolute_difference_as_percent_of_the_mean_size": 465.2, "mean_absolute_difference_in_changes_between_members_as_percent_of_their_mean_size": 52.9}, "ωB97M-V on a cluster against r²SCAN+rVV10": {"on_each_member's_sign": {"agree": 1, "disagree": 0, "too_close_to_tell": 1}, "on_each_pair's_order": {"agree": 1, "disagree": 0}, "mean_difference": -0.035, "mean_absolute_difference_as_percent_of_the_mean_size": 30.4, "mean_absolute_difference_in_changes_between_members_as_percent_of_their_mean_size": 29.4}}}, {"quantity": "the adsorption energy, in eV", "methods_and_checks": ["Plane-wave PAW DFT on slabs in VASP 6.6.1, with no zero-point terms. A learned potential proposed the structures, r²SCAN+rVV10 converged them, and any other method is a single point on those. This sort of step missed our check against measurements. Against 3 measured activation energies of hydrides' and HCl's sticking on Si(001) and Ge(001), with zero-point terms added and the lowest of our mechanisms for each, r²SCAN+rVV10 was off by 0.33 eV on average (98% of their mean size), and too low in each. On the same structures the error was 0.26 eV (77%) in HSE06-D3(BJ), 0.21 eV (62%) in rev-vdW-DF2, 0.19 eV (57%) in RPBE. An apparent activation energy of sticking is only a rough measure of the saddle's energy from the gas. These checks, and any counts of repeated searches, are from calculations in our DFT code, another code. On our DFT code's structures for 81 cases, VASP's barriers and energies differed from that code's by a mean 0.016 eV in r²SCAN+rVV10 (1.4% of their mean size), by 0.009 eV or less in HSE06-D3(BJ) and RPBE (under 1%), and by 0.031 eV in rev-vdW-DF2 (3%). In the 38 quickest of 64 cases that were repeated whole, r²SCAN+rVV10's values differed by a median 0.013 eV (1%). But three of those searches ended with another path or site, and had values up to fourfold, or 1.5 eV, apart. RPBE has no dispersion term, so can put a state that dispersion binds, as it does a large adsorbed molecule, far too high. The methods' agreement is therefore also counted without it. A value “on a cluster” is a hybrid's on the slab, corrected to the named method on a cluster that is cut from it, and so isn't independent of that hybrid's."], "members": [{"member": "(001)-2×1, at the two atoms of one dimer (bare Si and bare Si)", "r²SCAN+rVV10": -0.28, "HSE06-D3(BJ)": -0.31, "rev-vdW-DF2": -0.24, "RPBE": 0.17, "ωB97M-V on a cluster": -0.29}, {"member": "(110), at two bonded surface atoms (bare Si and bare Si)", "r²SCAN+rVV10": -0.26, "HSE06-D3(BJ)": -0.29, "rev-vdW-DF2": -0.23, "RPBE": 0.15, "ωB97M-V on a cluster": -0.28}], "agreement": {"margin": 0.03, "all methods but RPBE and ωB97M-V on a cluster": {"on_each_member's_sign": {"agree": 2, "disagree": 0}, "on_each_pair's_order": {"agree": 0, "disagree": 0, "too_close_to_tell": 1}}, "all methods": {"on_each_member's_sign": {"agree": 0, "disagree": 2}, "on_each_pair's_order": {"agree": 0, "disagree": 0, "too_close_to_tell": 1}}, "HSE06-D3(BJ) against r²SCAN+rVV10": {"on_each_member's_sign": {"agree": 2, "disagree": 0}, "on_each_pair's_order": {"agree": 0, "disagree": 0, "too_close_to_tell": 1}, "mean_difference": -0.03, "mean_absolute_difference_as_percent_of_the_mean_size": 11.1, "mean_absolute_difference_in_changes_between_members_as_percent_of_their_mean_size": null}, "rev-vdW-DF2 against r²SCAN+rVV10": {"on_each_member's_sign": {"agree": 2, "disagree": 0}, "on_each_pair's_order": {"agree": 0, "disagree": 0, "too_close_to_tell": 1}, "mean_difference": 0.035, "mean_absolute_difference_as_percent_of_the_mean_size": 13.0, "mean_absolute_difference_in_changes_between_members_as_percent_of_their_mean_size": null}, "RPBE against r²SCAN+rVV10": {"on_each_member's_sign": {"agree": 0, "disagree": 2}, "on_each_pair's_order": {"agree": 0, "disagree": 0, "too_close_to_tell": 1}, "mean_difference": 0.43, "mean_absolute_difference_as_percent_of_the_mean_size": 159.3, "mean_absolute_difference_in_changes_between_members_as_percent_of_their_mean_size": null}, "ωB97M-V on a cluster against r²SCAN+rVV10": {"on_each_member's_sign": {"agree": 2, "disagree": 0}, "on_each_pair's_order": {"agree": 0, "disagree": 0, "too_close_to_tell": 1}, "mean_difference": -0.015, "mean_absolute_difference_as_percent_of_the_mean_size": 5.6, "mean_absolute_difference_in_changes_between_members_as_percent_of_their_mean_size": null}}}, {"quantity": "the reaction energy, in eV", "methods_and_checks": ["Plane-wave PAW DFT on slabs in VASP 6.6.1, with no zero-point terms. A learned potential proposed the structures, r²SCAN+rVV10 converged them, and any other method is a single point on those. This sort of step missed our check against measurements. Against 3 measured activation energies of hydrides' and HCl's sticking on Si(001) and Ge(001), with zero-point terms added and the lowest of our mechanisms for each, r²SCAN+rVV10 was off by 0.33 eV on average (98% of their mean size), and too low in each. On the same structures the error was 0.26 eV (77%) in HSE06-D3(BJ), 0.21 eV (62%) in rev-vdW-DF2, 0.19 eV (57%) in RPBE. An apparent activation energy of sticking is only a rough measure of the saddle's energy from the gas. These checks, and any counts of repeated searches, are from calculations in our DFT code, another code. On our DFT code's structures for 81 cases, VASP's barriers and energies differed from that code's by a mean 0.016 eV in r²SCAN+rVV10 (1.4% of their mean size), by 0.009 eV or less in HSE06-D3(BJ) and RPBE (under 1%), and by 0.031 eV in rev-vdW-DF2 (3%). In the 38 quickest of 64 cases that were repeated whole, r²SCAN+rVV10's values differed by a median 0.013 eV (1%). But three of those searches ended with another path or site, and had values up to fourfold, or 1.5 eV, apart. RPBE has no dispersion term, so can put a state that dispersion binds, as it does a large adsorbed molecule, far too high. The methods' agreement is therefore also counted without it. A value “on a cluster” is a hybrid's on the slab, corrected to the named method on a cluster that is cut from it, and so isn't independent of that hybrid's."], "members": [{"member": "(001)-2×1, at the two atoms of one dimer (bare Si and bare Si)", "r²SCAN+rVV10": -1.99, "HSE06-D3(BJ)": -2.04, "rev-vdW-DF2": -1.88, "RPBE": -1.47, "ωB97M-V on a cluster": -2.03}, {"member": "(110), at two bonded surface atoms (bare Si and bare Si)", "r²SCAN+rVV10": -1.95, "HSE06-D3(BJ)": -1.94, "rev-vdW-DF2": -1.8, "RPBE": -1.25, "ωB97M-V on a cluster": -1.92}], "agreement": {"margin": 0.03, "all methods but RPBE and ωB97M-V on a cluster": {"on_each_member's_sign": {"agree": 2, "disagree": 0}, "on_each_pair's_order": {"agree": 1, "disagree": 0}}, "all methods": {"on_each_member's_sign": {"agree": 2, "disagree": 0}, "on_each_pair's_order": {"agree": 1, "disagree": 0}}, "HSE06-D3(BJ) against r²SCAN+rVV10": {"on_each_member's_sign": {"agree": 2, "disagree": 0}, "on_each_pair's_order": {"agree": 1, "disagree": 0}, "mean_difference": -0.02, "mean_absolute_difference_as_percent_of_the_mean_size": 1.5, "mean_absolute_difference_in_changes_between_members_as_percent_of_their_mean_size": 150.0}, "rev-vdW-DF2 against r²SCAN+rVV10": {"on_each_member's_sign": {"agree": 2, "disagree": 0}, "on_each_pair's_order": {"agree": 1, "disagree": 0}, "mean_difference": 0.13, "mean_absolute_difference_as_percent_of_the_mean_size": 6.6, "mean_absolute_difference_in_changes_between_members_as_percent_of_their_mean_size": 100.0}, "RPBE against r²SCAN+rVV10": {"on_each_member's_sign": {"agree": 2, "disagree": 0}, "on_each_pair's_order": {"agree": 1, "disagree": 0}, "mean_difference": 0.61, "mean_absolute_difference_as_percent_of_the_mean_size": 31.0, "mean_absolute_difference_in_changes_between_members_as_percent_of_their_mean_size": 450.0}, "ωB97M-V on a cluster against r²SCAN+rVV10": {"on_each_member's_sign": {"agree": 2, "disagree": 0}, "on_each_pair's_order": {"agree": 1, "disagree": 0}, "mean_difference": -0.005, "mean_absolute_difference_as_percent_of_the_mean_size": 1.8, "mean_absolute_difference_in_changes_between_members_as_percent_of_their_mean_size": 175.0}}}]}